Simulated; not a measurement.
{"formula": "SrCaMgAs2", "space_group": "Cmc2_1", "property": "dielectric response", "method": {"name": "r²SCAN perturbation theory for the field, and r²SCAN+rVV10 finite displacements for the vibrations, at 0 K", "program": "dft", "known_error": "In our tests against measurements, in r²SCAN, electronic permittivities of main-group and closed-shell compounds were typically 4% too high (65 crystals), and static ones under 20 were 4% off (85, mostly measured at room temperature)."}, "notes": ["In our tests on crystals that have gaps under 1.5 eV and no Pb or Bi, the electronic permittivity was up to 40% off.", "The indices and the reflectance, at normal incidence, hold well below the gap and above the vibrations, and the polarisability is by Clausius and Mossotti's relation. A single permittivity is a mean over directions, and the single index and the reflectance follow from the mean electronic permittivity. The principal indices are listed lowest first, and the birefringence is their spread.", "Tensors have x along a and y in the plane of a and b, and a Born tensor is that of the atom at its site's listed position, with a row for each direction of the field. An element's sites are numbered in the structure's order.", "The listed frequencies are harmonic, at Γ and transverse, with each degenerate set given once. Stability away from Γ wasn't calculated.", "The static permittivity is for a cell that keeps its shape, so it leaves out any part from a piezoelectric strain.", "The remaining notes are on the crystal's structure and ground state.", "The gap in r²SCAN+rVV10 is typically 20 to 30% too narrow, by our tests."], "structure": {"cell": {"a": 4.376, "b": 16.999, "c": 7.066}, "sites": [["Sr", "4a", 0, 0.1994, 0], ["Ca", "4a", 0, 0.0282, 0.309], ["Mg", "4a", 0, 0.404, 0.1455], ["As", "4a", 0, 0.1695, 0.5476], ["As", "4a", 0, 0.4419, 0.519]], "relaxed_in": "r²SCAN+rVV10", "starting_structure": "a calculated one, made by putting other elements into a structure from the Materials Project or the Crystallography Open Database and relaxing it with the learned potential PET-OMat"}, "values": {"static_permittivity": 15.2, "electronic_permittivity": 7.73, "ionic_permittivity": 7.45, "refractive_index": 2.78, "principal_refractive_indices": [2.771, 2.782, 2.786], "birefringence": 0.015, "reflectance_below_the_gap": 0.222, "electronic_polarisability_Å3_per_formula_unit": 21.7, "static_permittivity_tensor": [[13.9, 0, 0], [0, 14.8, 0], [0, 0, 16.9]], "electronic_permittivity_tensor": [[7.76, 0, 0], [0, 7.68, 0], [0, 0, 7.74]], "born_charges_e": [{"site": "Sr", "mean": 2.44, "tensor": [[2.27, 0, 0], [0, 2.96, 0.24], [0, 0.29, 2.08]]}, {"site": "Ca", "mean": 2.03, "tensor": [[2.34, 0, 0], [0, 1.61, 0.19], [0, 0.15, 2.14]]}, {"site": "Mg", "mean": 1.62, "tensor": [[1.78, 0, 0], [0, 1.49, 0.13], [0, -0.04, 1.6]]}, {"site": "As1", "mean": -3.02, "tensor": [[-3.08, 0, 0], [0, -3.24, 0.12], [0, -0.02, -2.75]]}, {"site": "As2", "mean": -3.07, "tensor": [[-3.31, 0, 0], [0, -2.83, -0.33], [0, -0.15, -3.08]]}], "infrared_active_frequencies_cm-1": [77, 93, 93, 98, 100, 113, 135, 137, 138, 156, 157, 167, 174, 187, 191, 193, 208, 212, 269, 283, 292, 304], "permittivity_that_each_adds": [1.39, 0.01, 0.01, 0.44, 0.14, 0.02, 0.43, 1.22, 0.03, 0.47, 0.0, 0.09, 0.07, 0.76, 1.38, 0.0, 0.24, 0.32, 0.05, 0.14, 0.03, 0.21], "other_optical_frequencies_cm-1": [87, 124, 136, 167, 303], "highest_polar_longitudinal_frequency_cm-1": 322}, "ground_state": {"method": "r²SCAN+rVV10", "program": "dft", "energy_above_hull_meV_per_atom": 0, "magnetic_order": "none"}, "notes_on_the_results": {"notes": ["Of the 7.45 that the ions add to the mean permittivity, 1.39 comes from the vibration at 77 cm⁻¹ (kinetic energy 68% Sr and 24% As), 1.38 from that at 191 cm⁻¹ (66% Ca and 32% As) and 1.22 from that at 137 cm⁻¹ (50% As and 49% Sr). The polar vibrations' mean frequency, weighted by what each adds and taken over inverse squares, is 123 cm⁻¹.", "The lowest optical vibration's kinetic energy is 68% Sr and 24% As, and the highest one's 82% Mg and 14% As."]}, "run_times": {"this_property": ["r²SCAN+rVV10 finite-difference Γ-point phonons with their ground state (10 atoms, 60 k-points): 2.0 min on 16 vCPUs (Intel Xeon).", "r²SCAN DFPT permittivity and Born charges with their ground state (10 atoms, 60 k-points, 300-point k-mesh for the density and further k-points of its own for the field's response): 70 s on 16 vCPUs (AMD EPYC).", "Together these used 50 vCPU-minutes."]}}